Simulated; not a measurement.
{"film": "MoSi2", "face": "tetragonal MoSi₂(110)", "precursor": "MoO2Cl2", "co_reactants": ["SiHCl3", "H2"], "about": "A calculated cycle of thermal atomic layer deposition (ALD), in growth on one face of the film itself, so it says nothing of nucleation on another material. Its values are calculated, and use a measurement only where they say so. The precursor and the process may never have been tried, and volatility wasn't calculated. * marks an adsorbed species, (g) a gas and (s) a solid. Formulas show which atoms are joined, and no multiple bonds.", "caveat": "In rev-vdW-DF2's tests of this slab with Cl, CO and an adatom, a finer k-mesh than the energies' moved an energy of adsorption by up to 0.005 eV (0.2%), a wider cell (where the site was the same) by 0.007 eV (0.3%), and more held layers by 0.04 eV (2.1%), where the percentages are of those energies' mean size. The film is taken to be this form of the crystal, though it may grow in another, or be amorphous.", "series": ["Thermal ALD on tetragonal MoSi₂(110) with SiHCl3 and then H2, in which the metal's precursor changes", "Thermal ALD on tetragonal MoSi₂(110) from MoO2Cl2, in which the co-reactant changes", "Thermal ALD from MoO2Cl2 and SiHCl3 and then H2, in which the film or its face changes"], "conditions": "MoO2Cl2 at 10 Pa for 2 s, then SiHCl3 at 100 Pa for 10 s, then H2 at 100 Pa for 10 s, each followed by 5 s in vacuum.", "method": {"slab": "The slab was cut from the crystal at rev-vdW-DF2's lattice (a = 3.215, c = 7.867 Å), and is 6.8 Å thick, with its lowest 50% of atoms held and Mo and Si outermost. In rev-vdW-DF2 its surface energy is 8% above that of the lowest face that was tried, (112), at chemical potentials midway between those of the film's equilibria with its two neighbouring solids.", "dft": "Plane-wave PAW DFT in our DFT code. Each adsorbed fragment and each step was calculated alone on a slab about 11 to 14 Å wide. Learned potentials proposed poses and paths, and rev-vdW-DF2 gave the structures and the adsorbates' harmonic vibrations. r²SCAN+rVV10, optB88-vdW and RPBE are single points on those. optB88-vdW is close kin to rev-vdW-DF2, so their agreement shows little. RPBE has no dispersion, and can leave a molecule unbound on those structures, which acts as a false barrier to its landing, so its kinetics means little for bulky precursors.", "network": "The steps were listed by rule: the loss of each ligand, the scissions of small fragments, chosen transfers of H and of ligands, and the ways to volatile products. A step outside that list may be faster. A metal complex or silane that any of our cycles doses is taken only in the pose in which it lands, even where a step makes it on the face. Some have a form that is lower by 0.2 to about 2 eV, so such a step can be far too slow.", "rates": "Harmonic transition-state theory, on the adsorbates' own modes less a saddle's lowest, with those under 50 cm⁻¹ raised to that, and ideal gases with their full entropy. There's no tunnelling, and equivalent paths count once. Diffusion and a molecule's landing in its adsorbed state are assumed to have no barrier. An atom joins or leaves a solid, with no barrier, as a bare adatom. On a flat face a lone one usually lies well above the solid, so the last ligand may leave more easily at a real step or island. A metal atom can also do so with one of the face's O, as at a kink, and in a further run with one halogen. Either can give etching, which may or may not be real. Where DFT's layers of a compound film's own elements, or of Al or Zn, gather into islands, atoms also pass straight between those and the solids, which can speed etching as well as growth, though a step's values are a lone adatom's. Other atoms first have to leave theirs.", "simulation": "Our own mean-field rate equations, with 15 sites a nm² and nothing fitted to measurements, ran from the clean face for up to 100 cycles. Residues can go on building up for thousands, so even a growth that isn't marked as still changing may later fall, or stop. By-products never return, one with a metal, Si or B but no C or H leaves no faster than its vapour pressure in that functional allows (where it isn't also a reactant, and the calculated solids and 100 Pa of O2 can make it up; RPBE's is often many powers of ten above the others', and can give false etching), and the face keeps its structure. In a cycle, residues stay on top and block the face, and a solid that their chemical potentials favour is only noted. The precursor was also run by itself, on the steps that all its cycles on this face share, and once more with its metal's carbides, nitrides, oxides and phosphides free to grow and one atomic layer of the film within reach. Any carbon of its own can also become graphite, with no barrier, in a third such run, and in no other. In those three its own O, and its N except on a nitride, are crowded as its other fragments are. No other solid has a surface of its own, so the model can miss the growth of an oxide that ends a real window. The cycles ended sooner only where they repeated exactly, or were very slow to integrate. Any others are marked as still changing if their deposit varied by over 5% plus 0.005 atoms a nm² in the last 30, unless they swing. A swing's mean can depend on the time steps. The metal and each calculated compound of the film's two elements can grow, with no barrier to nucleation or to mixing, though a bare metal atom reaches a compound only through its pure solid, and one atomic layer of the earlier film can react in each cycle, or in the whole of a reactant's run by itself. Many windows rest on that depth. Si or B that nothing takes up stays adsorbed, so its dose limits itself by assumption. Bare foreign adatoms that are under 1e-20 a site name no solid, unless the face also holds islands of them, or bare carbon chains.", "crowding": "A fragment's binding weakens as in DFT's layers of it, or of one with the same two or more atoms other than H, and steeply beyond the densest, which a small cell can make too sharp for a large ligand. Any other, and NH3, is raised by the layer's spreading pressure times its van der Waals footprint, and if it's volatile by at most its binding. Any attraction in DFT's layers is left out, unless single atoms gather into islands. A gas with a calculated vapour pressure counts as volatile above 1e-4 Pa, a sharp switch that can itself start or stop the growth. Only this cycle's own layers lend their curves, so another cycle on this face may crowd the same fragment differently. A molecule that may lie on top of the layer takes almost no room, so one that evaporates slowly can pile up past a layer. A metal complex's saddle is raised as its reactants are, and any other by the mean of its two sides. There are no hydrogen bonds between unlike species, so NH3 and H2O are hindered too much. In 5678 of our rev-vdW-DF2 calculations of a fragment or a saddle in a layer of another, made after this rule was chosen, the mean rise was 0.52 eV, and 0.80 eV by this rule, whose mean error was 0.50 eV (77% of the rises' mean size). 40% of those layers were of O, CO, Cl or F, and 75% on pure metals. A full layer can jam, since a step's products need their whole size in it, which can give a false lack of growth. Growth can be very sensitive to those sizes: making one residue 7% smaller cut one cycle's a hundredfold, and giving fragments that differ only in H their own sizes, in place of one, moved some onsets by over 200 K, in several functionals alike. The model also assumes that H crowds only H, that bare metal atoms crowd only each other, that a co-reactant's own O, N, halogen, Si, B, Al or Zn species crowd only each other (but for O beside a halide or oxide precursor), and that all the rest crowd each other. In DFT's layers those groups do crowd each other. The assumption stands in for a real layer's defects and for reactions on top of it, so the groups' amounts can add up to more than a real face holds. One further run has a single group."}, "checks_against_measurements": ["This model missed our pass mark against published processes (70% of each outcome right, and temperatures within 50 K, better than guessing their median and 75% in order). So did an earlier version, whose cases guided its changes. It ran at its own doses, on flat faces, and is fitted to no case, but wasn't built blind to any. Growth counted, self-limited or not, at any temperature that the paper tried, unless one foreign solid stayed favoured. The figures are rev-vdW-DF2's. Its new cases are too few for a pass. Of 6 processes that grew the metal, it grew it in 3, but all of those are just old cases with one more dose. In 6 that grew an oxide or a nitride, it grew no metal, but nothing else either. For 7 precursors, its temperatures of decomposition were a mean 219 K from the published ones (42% of the absolute temperature; +162 K with its sign), or 120 K (23%; +40 K) if their carbon can become graphite, against 85 K for guessing their median. Many of the published ones are only upper bounds, and one is disputed. On the old cases, which are no test of the changes, it grew the metal in 19 of the 24 that did (RPBE in 4, and rev-vdW-DF2 in 2 if every adsorbate crowds every other), and wrongly in 3 of the 11 that didn't. It was off by 78 K (16%; +58 K) in 18 lowest reported temperatures of growth, against 47 K for guessing, and by 267 K (50%; +255 K) in 8 of decomposition, or 126 K (24%; +37 K) with graphite, against 86 K. Temperatures outside 50 to 650 °C count as those ends, and without graphite 9 of the 15 precursors didn't decompose below 650 °C. Most of the processes that grew the metal burn the ligands of Ru, Rh or Ir, and none confirms the model's growth from a chloride, or of a silicide or an aluminide.", "The model also missed our pass mark on published processes for Co, Cu, Ni, Pt, W and four nitrides, with no silicide or aluminide among them. They were listed beforehand, but the model was then changed after runs on closely related cycles, and a few weren't calculated. In rev-vdW-DF2 it grew the metal in 13 of 15 that did (7 if every adsorbate crowds every other, and 4 in RPBE), though two of those were only a Cu precursor's own decomposition. The count stayed at 13 until more of nitrogen's steps were added, which made it 14, but that came after these results had been seen, so the gain is no test. It grew the metal in just 2 of 12 more that had been set aside as poorer tests. It grew a conducting nitride in 2 of 10 that did, and only from 450 °C. Of 28 that gave an oxide, another nitride or nothing, it wrongly grew the conductor in 11 (4 with that crowding), and nothing in 14. With O₂ or O₃ as the only co-reactant, all 12 processes of Co, Cu, Ni and W really gave oxides, but it gave the metal in 7. It was off by a mean 122 K (23% of the absolute temperature; +89 K with its sign) in 11 lowest reported temperatures of growth, most of all on the nitrides, against 79 K for guessing their median. In 11 temperatures of decomposition, many only bounds and none on Cu or Ni, it was off by 264 K (51%; +264 K), or 135 K (26%; +84 K) with graphite, against 66 K. Those figures count as 650 °C the 2 that didn't grow below that, and the 7 that didn't decompose (1 with graphite).", "Against the tabulated enthalpies of 26 whole reactions of 12 precursors (halides, carbonyls and RuO₄), for each molecule of precursor, the mean absolute error was 1.57 eV (47% of the mean size) in rev-vdW-DF2, 1.59 (47%) in r²SCAN+rVV10, 1.94 (57%) in optB88-vdW and 1.76 (52%) in RPBE. Every one was too far uphill in every method, so the methods' spread doesn't show this error. VASP repeated three of them in all but RPBE, and was a further 0.05 to 0.36 eV uphill (2% to 13% of the error). In rev-vdW-DF2, 93 differences between them of over 0.3 eV (5.1 on average) were 15% off, and 95% had the right sign. So rev-vdW-DF2 missed our pass mark (0.5 eV and 15%). For 3 that burn two precursors' ligands, the mean absolute error was 5.53 eV (8.9% of the mean size) in rev-vdW-DF2, 4.46 (7.1%) in r²SCAN+rVV10, 5.67 (9.1%) in optB88-vdW and 4.88 (7.8%) in RPBE. So rev-vdW-DF2 missed our pass mark (the same).", "Against 15 barriers of small molecules on Ru, Rh, Ir and NiAl, derived from measurements (three are those of functionals that match molecular beams, one of them RPBE), the mean absolute error was 0.41 eV (46% of the mean size) in rev-vdW-DF2, 0.50 (55%) in r²SCAN+rVV10, 0.35 (39%) in optB88-vdW and 0.16 (18%) in RPBE. On average rev-vdW-DF2 put the 7 from the gas 0.56 eV (77%) too low, the 5 splittings on the surface 0.29 eV (31%) too low and the 3 recombinations 0.28 eV (22%) too high. In rev-vdW-DF2, 29 differences between them of over 0.2 eV (0.87 on average) were 58% off, and 86% had the right sign. So rev-vdW-DF2 missed our pass mark (0.2 eV and 25%, with differences under 50% off and 85% right in sign). RPBE met it. Trends between faces are barely tested. No measured case had a halogen, a precursor or a large ligand, or was on Mo or a silicide.", "Against 9 binding energies of H, O and small molecules on Ru, Rh and Ir, derived from measurements, the mean absolute error was 0.33 eV (29% of the mean size) in rev-vdW-DF2, 0.49 (43%) in r²SCAN+rVV10, 0.33 (29%) in optB88-vdW and 0.29 (25%) in RPBE. In rev-vdW-DF2, all of them were too strong. RPBE's error is mostly that of NH₃ and two alkanes, which it binds too weakly or not at all. In rev-vdW-DF2, 7 differences between them of over 0.2 eV (0.61 on average) were 25% off, and 100% had the right sign. So rev-vdW-DF2 missed our pass mark (0.2 eV and 25%, with differences under 50% off and 85% right in sign). Trends between faces are barely tested. No measured case had a halogen, a precursor or a large ligand, or was on Mo or a compound."], "this_network": {"fragments": 48, "steps": {"with a saddle": 70, "with no saddle on their lowest proposed path": 3, "with an estimated top": 4, "dropped, since a fragment of theirs falls apart by itself": 1}, "layers": 9}, "how_steps_are_given": "Each functional's list is the reaction energy and the barrier (electronic, in eV), and log10 of the rate constant per second at 200, 300 and 400 °C. All are for the bare face, and count from reactants that lie apart, so crowding changes them. A rate is the constant times each reactant's coverage, and a landing's is for one site at its dose's pressure. The bonds and the prefactor are rev-vdW-DF2's, and the prefactor goes with the electronic barrier at 300 °C. The lists of fastest steps rank only scissions, chosen transfers and desorption, and not additions or most other reverse steps, which may be faster.", "cycle": {"simulation": "rev-vdW-DF2's at 325 °C", "outcome": "self-limited growth, with solid SiO2 favoured; a dose converts or removes nearly all of the main solid within reach, so the amounts may depend on that assumed depth", "its mean cycle's balance for each Mo atom, to two figures, without traces but with side reactions, which an endless supply of gas can make huge": "MoO2Cl2(g) + 1300 SiHCl3(g) → 0.04 Mo5Si3(s) + 0.8 MoSi2(s) + 650 SiCl4(g) + 0.73 SiCl3OH(g) + 0.18 SiH2Cl2(g) + 640 SiCl2(g) + 640 H2(g) + 0.74 HCl(g) + 1.3 H2O(g)", "route": "One closed route along that cycle's net flows, for one unit of MoSi2. Others run beside it, so its net reaction needn't be the balance. On balance this route takes up no H2.", "net": {"reaction": "MoO2Cl2(g) + 10 SiHCl3(g) → MoSi2(s) + 8 SiCl4(g) + 3 H2(g) + 2 H2O(g)", "electronic energy, and free energy at 200, 300 and 400 °C with each gas at 1 bar, in eV": {"rev-vdW-DF2": [-2.37, -2.42, -2.46, -2.51], "r²SCAN+rVV10": [-2.74, -2.79, -2.84, -2.88], "optB88-vdW": [-1.63, -1.68, -1.73, -1.77], "RPBE": [-1.25, -1.3, -1.34, -1.39]}, "agreement": "The functionals agree on the sign at 300 °C, where they differ by up to 1.50 eV, or 72% of its mean size.", "by_other_methods": {"about": "Enthalpy at 298 K, partly from measurement. The gases and the solid's free atoms are in each method, in Gaussians, with rev-vdW-DF2's vibrations. The atoms condense by their elements' measured enthalpies of sublimation (CRC Handbook, 2000), and a compound forms from its elements in rev-vdW-DF2. It has no spin–orbit coupling, whose lowering of a heavy atom would put deposition further downhill. No rate or simulation uses it. Against the tabulated enthalpies of 12 reductions of gaseous halides and oxides by H₂, the mean absolute error was 0.46 eV (20% of the mean size) in ωB97M-V, 0.55 (23%) in ωB97M(2) and 0.35 (15%) in CCSD(T). So ωB97M-V missed our pass mark (0.5 eV and 15%). On the 26 reactions by which the slabs' methods were checked, the mean absolute error was 0.72 eV (21% of the mean size) in ωB97M-V, 0.85 (25%) in ωB97M(2) and 0.32 (9.4%) in CCSD(T). On the 3 that burn ligands, the mean absolute error was 1.68 eV (2.7% of the mean size) in ωB97M-V, 1.68 (2.7%) in ωB97M(2) and 0.32 (2.1%) in CCSD(T) (on the 1 that gave a value). No scored case had Rh or Ir.", "enthalpy_at_25_°C_eV": {"CCSD(T)": -3.86, "ωB97M-V": -4.17, "ωB97M(2)": -3.2}}}, "doses": [{"dose": "MoO2Cl2", "sum": "11/14 MoSi2(s) + MoO2Cl2(g) → 5/14 Mo5Si3(s) + 1/2 SiCl4(g) + 2 O*", "steps": [{"step": "MoO2Cl2(g) → MoO2Cl2*", "rev-vdW-DF2": [-3.71, 0.0, 3.8, 3.7, 3.7], "r²SCAN+rVV10": [-3.93, 0.0, 3.8, 3.7, 3.7], "optB88-vdW": [-3.74, 0.0, 3.8, 3.7, 3.7], "RPBE": [-1.93, 0.0, 3.8, 3.7, 3.7]}, {"step": "MoO2Cl2* → MoO2Cl* + Cl*, with no saddle by assumption", "times": "1/2", "note": "Many starts of MoO2Cl2* fell apart as they relaxed on the learned potential PET-MAD, so the simulation lets it split and rejoin with no saddle, beside any path that has one. DFT didn't test that.", "reaction_energy_eV": {"rev-vdW-DF2": 0.06, "r²SCAN+rVV10": 0.14, "optB88-vdW": 0.08, "RPBE": -0.08}}, {"step": "MoO2Cl* → MoO2* + Cl*", "rev-vdW-DF2": [0.03, 4.3, 5.7, 6.8], "r²SCAN+rVV10": [0.03, 0.91, 3.0, 4.7, 5.9], "optB88-vdW": [0.0, 0.76, 4.6, 6.0, 7.0], "RPBE": [0.0, 0.87, 3.4, 5.0, 6.2], "bonds_at_the_saddle": "Mo–Cl 3.81 Å", "log10_prefactor": 12.7}, {"step": "MoO2* → MoO* + O*", "rev-vdW-DF2": [0.91, 1.41, -2.4, 0.2, 2.0], "r²SCAN+rVV10": [0.89, 1.49, -3.2, -0.5, 1.5], "optB88-vdW": [0.9, 1.4, -2.3, 0.3, 2.1], "RPBE": [0.95, 1.43, -2.7, 0.0, 1.9], "bonds_at_the_saddle": "Mo–O 3.11 Å", "log10_prefactor": 12.6}, {"step": "MoO* → Mo(s) + O*, as at a kink, with no saddle by assumption", "reaction_energy_eV": {"rev-vdW-DF2": -1.71, "r²SCAN+rVV10": -1.83, "optB88-vdW": -1.65, "RPBE": -1.53}}, {"step": "5/7 MoSi2(s) → 1/7 Mo5Si3(s) + Si*", "times": "11/10", "reaction_energy_eV": {"rev-vdW-DF2": 0.23, "r²SCAN+rVV10": 0.28, "optB88-vdW": 0.11, "RPBE": 0.3}}, {"step": "5/3 Mo(s) + Si* → 1/3 Mo5Si3(s)", "times": "3/5", "reaction_energy_eV": {"rev-vdW-DF2": -0.68, "optB88-vdW": -0.56, "RPBE": -0.77}}, {"step": "Cl* + Si* → SiCl*", "times": "1/2", "rev-vdW-DF2": [0.42, 7.7, 8.5, 9.1], "r²SCAN+rVV10": [0.35, 0.54, 6.9, 7.9, 8.6], "optB88-vdW": [0.45, 0.48, 7.5, 8.4, 9.0], "RPBE": [0.19, 0.48, 7.5, 8.4, 9.0], "bonds_at_the_saddle": "Si–Cl 2.66 Å", "log10_prefactor": 12.6}, {"step": "SiCl* + Cl* → SiCl2*", "times": "1/2", "rev-vdW-DF2": [0.3, 0.42, 7.6, 8.4, 9.0], "r²SCAN+rVV10": [0.27, 0.44, 7.5, 8.3, 8.9], "optB88-vdW": [0.32, 0.44, 7.5, 8.3, 8.8], "RPBE": [0.35, 0.5, 6.8, 7.7, 8.4], "bonds_at_the_saddle": "Cl–Si 2.73 Å", "log10_prefactor": 12.2}, {"step": "SiCl2* + Cl* → SiCl3*", "times": "1/2", "rev-vdW-DF2": [0.19, 0.24, 10.2, 10.6, 10.9], "r²SCAN+rVV10": [0.36, 0.37, 8.8, 9.5, 10.0], "optB88-vdW": [0.2, 0.2, 10.5, 10.9, 11.2], "RPBE": [0.32, 0.32, 9.3, 10.0, 10.4], "bonds_at_the_saddle": "Si–Cl 2.83 Å", "log10_prefactor": 12.7}, {"step": "MoO2Cl2* + SiCl3* → MoO2Cl* + SiCl4*", "times": "1/2", "rev-vdW-DF2": [0.53, 0.78, 5.0, 6.5, 7.5], "r²SCAN+rVV10": [0.62, 0.86, 4.2, 5.8, 6.9], "optB88-vdW": [0.53, 0.73, 5.5, 6.9, 7.8], "RPBE": [0.43, 0.67, 6.2, 7.4, 8.3], "bonds_at_the_saddle": "Mo–Cl 3.67 Å, Cl–Si 3.26 Å", "log10_prefactor": 13.3}, {"step": "SiCl4* → SiCl4(g)", "times": "1/2", "rev-vdW-DF2": [1.82, 1.82, -3.1, 0.2, 2.4], "r²SCAN+rVV10": [1.62, 1.62, -0.9, 1.9, 3.9], "optB88-vdW": [1.85, 1.85, -3.3, -0.1, 2.2], "RPBE": [0.37, 0.37, 12.5, 13.0, 13.1], "log10_prefactor": 16.2}]}, {"dose": "SiHCl3", "sum": "5/14 Mo5Si3(s) + 10 SiHCl3(g) → 25/14 MoSi2(s) + 15/2 SiCl4(g) + 5 H2(g)", "steps": [{"step": "SiHCl3(g) → SiHCl3*", "times": "10", "rev-vdW-DF2": [-1.82, 0.0, 4.8, 4.8, 4.8], "r²SCAN+rVV10": [-1.82, 0.0, 4.8, 4.8, 4.8], "optB88-vdW": [-1.77, 0.0, 4.8, 4.8, 4.8], "RPBE": [-0.67, 0.0, 4.8, 4.8, 4.8]}, {"step": "SiHCl3* → SiHCl2* + Cl*", "times": "5/2", "rev-vdW-DF2": [-0.27, 0.19, 10.8, 11.1, 11.4], "r²SCAN+rVV10": [-0.12, 0.21, 10.5, 10.9, 11.2], "optB88-vdW": [-0.31, 0.18, 10.9, 11.3, 11.5], "RPBE": [-0.05, 0.2, 10.7, 11.1, 11.3], "bonds_at_the_saddle": "Cl–Si 3.35 Å", "log10_prefactor": 12.8}, {"step": "SiHCl3* → SiCl3* + H*", "times": "15/2", "rev-vdW-DF2": [0.02, 0.16, 10.7, 11.0, 11.1], "r²SCAN+rVV10": [0.17, 0.23, 10.0, 10.4, 10.6], "optB88-vdW": [0.01, 0.16, 10.7, 10.9, 11.1], "RPBE": [0.16, 0.21, 10.2, 10.5, 10.8], "bonds_at_the_saddle": "Si–H 2.70 Å", "log10_prefactor": 12.3}, {"step": "SiHCl2* → SiHCl* + Cl*", "times": "5/2", "rev-vdW-DF2": [-0.27, 0.14, 11.9, 12.1, 12.3], "r²SCAN+rVV10": [0.1, 12.3, 12.5, 12.6], "optB88-vdW": [-0.24, 0.09, 12.3, 12.5, 12.6], "RPBE": [-0.54, 0.0, 13.0, 13.1, 13.1], "bonds_at_the_saddle": "Cl–Si 3.02 Å", "log10_prefactor": 13.3}, {"step": "SiHCl* → SiCl* + H*", "times": "5/2", "note": "Its lowest proposed path had no saddle. Any further barrier is the height of a pose on that path over the lowest one.", "rev-vdW-DF2": [0.07, 0.07, 13.0, 13.1, 13.1], "r²SCAN+rVV10": [0.12, 0.12, 12.8, 13.0, 13.1], "optB88-vdW": [0.05, 0.05, 13.0, 13.1, 13.1], "RPBE": [0.07, 0.07, 13.0, 13.1, 13.1], "log10_prefactor": 13.7}, {"step": "SiCl* → Cl* + Si*", "times": "5/2", "rev-vdW-DF2": [-0.42, 0.04, 11.9, 12.0, 12.0], "r²SCAN+rVV10": [-0.35, 0.18, 10.4, 10.7, 11.0], "optB88-vdW": [-0.45, 0.02, 12.1, 12.1, 12.2], "RPBE": [-0.19, 0.29, 9.3, 9.8, 10.2], "bonds_at_the_saddle": "Si–Cl 2.66 Å", "log10_prefactor": 12.3}, {"step": "SiCl3* + Cl* → SiCl4*", "times": "15/2", "rev-vdW-DF2": [0.75, 4.3, 5.7, 6.7], "r²SCAN+rVV10": [0.47, 0.72, 4.6, 5.9, 6.9], "optB88-vdW": [0.45, 0.73, 4.5, 5.9, 6.9], "RPBE": [0.51, 0.75, 4.3, 5.7, 6.7], "bonds_at_the_saddle": "Si–Cl 4.05 Å", "log10_prefactor": 12.3}, {"step": "SiCl4* → SiCl4(g)", "times": "15/2", "values": "as above"}, {"step": "1/7 Mo5Si3(s) + Si* → 5/7 MoSi2(s)", "times": "5/2", "reaction_energy_eV": {"rev-vdW-DF2": -0.23, "r²SCAN+rVV10": -0.28, "optB88-vdW": -0.11, "RPBE": -0.3}}, {"step": "2 H* → H2*", "times": "5", "rev-vdW-DF2": [-0.14, 0.15, 11.0, 11.3, 11.5], "r²SCAN+rVV10": [-0.21, 0.1, 11.5, 11.7, 11.8], "optB88-vdW": [-0.1, 0.22, 10.3, 10.7, 11.0], "RPBE": [-0.2, 0.11, 11.4, 11.6, 11.8], "bonds_at_the_saddle": "H–H 1.38 Å", "log10_prefactor": 12.6}, {"step": "H2* → H2(g)", "times": "5", "rev-vdW-DF2": [0.61, 0.61, 8.6, 9.6, 10.3], "r²SCAN+rVV10": [0.69, 0.69, 7.7, 8.9, 9.7], "optB88-vdW": [0.55, 0.55, 9.3, 10.1, 10.7], "RPBE": [0.38, 0.38, 11.1, 11.6, 12.0], "log10_prefactor": 15.0}]}, {"dose": "H2", "sum": "2 H2(g) + 2 O* → 2 H2O(g)", "steps": [{"step": "H2(g) → H2*", "times": "2", "rev-vdW-DF2": [-0.61, 0.0, 5.8, 5.7, 5.7], "r²SCAN+rVV10": [-0.69, 0.0, 5.8, 5.7, 5.7], "optB88-vdW": [-0.55, 0.0, 5.8, 5.7, 5.7], "RPBE": [-0.38, 0.0, 5.8, 5.7, 5.7]}, {"step": "H2* → 2 H*", "times": "2", "rev-vdW-DF2": [0.14, 0.29, 10.7, 11.1, 11.4], "r²SCAN+rVV10": [0.21, 0.31, 10.4, 10.9, 11.2], "optB88-vdW": [0.1, 0.32, 10.4, 10.8, 11.2], "RPBE": [0.2, 0.31, 10.5, 10.9, 11.2], "bonds_at_the_saddle": "H–H 1.38 Å", "log10_prefactor": 13.6}, {"step": "H* + O* → OH*", "times": "4", "rev-vdW-DF2": [0.38, 1.12, 0.7, 2.8, 4.2], "r²SCAN+rVV10": [0.36, 1.14, 0.5, 2.6, 4.1], "optB88-vdW": [0.42, 1.19, 0.0, 2.2, 3.7], "RPBE": [0.28, 1.08, 1.3, 3.2, 4.6], "bonds_at_the_saddle": "O–H 1.36 Å", "log10_prefactor": 12.7}, {"step": "2 OH* → H2O* + O*", "times": "2", "rev-vdW-DF2": [-0.01, 0.25, 11.5, 11.7, 12.0], "r²SCAN+rVV10": [-0.01, 0.29, 11.1, 11.4, 11.7], "optB88-vdW": [0.0, 0.26, 11.4, 11.7, 11.9], "RPBE": [-0.09, 0.25, 11.5, 11.8, 12.0], "bonds_at_the_saddle": "O–H 1.30 Å, H–O 1.16 Å", "log10_prefactor": 14.0}, {"step": "H2O* → H2O(g)", "times": "2", "rev-vdW-DF2": [0.72, 0.72, 8.1, 9.3, 10.0], "r²SCAN+rVV10": [0.81, 0.81, 7.2, 8.5, 9.4], "optB88-vdW": [0.72, 0.72, 8.1, 9.3, 10.0], "RPBE": [0.31, 0.31, 12.5, 12.9, 13.1], "log10_prefactor": 15.6}]}]}, "competing_reactions": {"fastest_steps_of_each_reactant_and_ligand": {"MoO2Cl2*": [{"step": "MoO2Cl2* → MoO2Cl* + Cl*, with no saddle by assumption", "values": "as above"}, {"step": "MoO2Cl2* → MoO2Cl* + Cl*", "rev-vdW-DF2": [0.06, 0.29, 10.2, 10.8, 11.1], "r²SCAN+rVV10": [0.14, 0.37, 9.3, 10.0, 10.5], "optB88-vdW": [0.08, 0.31, 10.0, 10.5, 10.9], "RPBE": [-0.08, 0.27, 10.5, 10.9, 11.3], "bonds_at_the_saddle": "Mo–Cl 3.23 Å", "log10_prefactor": 13.3}, {"step": "MoO2Cl2* → MoOCl2* + O*", "rev-vdW-DF2": [-0.3, 0.36, 9.5, 10.1, 10.6], "r²SCAN+rVV10": [-0.39, 0.31, 9.9, 10.5, 10.9], "optB88-vdW": [-0.31, 0.41, 8.9, 9.6, 10.1], "RPBE": [-0.09, 0.4, 9.0, 9.7, 10.2], "bonds_at_the_saddle": "Mo–O 2.28 Å", "log10_prefactor": 13.2}, {"step": "MoO2Cl2* → MoO2Cl2(g)", "rev-vdW-DF2": [3.71, 3.71, -20.1, -13.4, -8.7], "r²SCAN+rVV10": [3.93, 3.93, -22.6, -15.4, -10.4], "optB88-vdW": [3.74, 3.74, -20.5, -13.7, -9.0], "RPBE": [1.93, 1.93, -1.2, 2.2, 4.6], "log10_prefactor": 19.2}], "SiHCl3*": [{"step": "SiHCl3* → SiHCl2* + Cl*", "values": "as above"}, {"step": "SiHCl3* → SiCl3* + H*", "values": "as above"}, {"step": "SiHCl3* → SiHCl3(g)", "rev-vdW-DF2": [1.82, 1.82, -2.5, 0.8, 3.0], "r²SCAN+rVV10": [1.82, 1.82, -2.5, 0.8, 3.1], "optB88-vdW": [1.77, 1.77, -1.9, 1.2, 3.4], "RPBE": [0.67, 0.67, 9.8, 10.9, 11.7], "log10_prefactor": 16.8}], "H2*": [{"step": "H2* → 2 H*", "values": "as above"}, {"step": "H2* → H2(g)", "values": "as above"}, {"step": "H2* + O* → OH* + H*", "rev-vdW-DF2": [0.53, 1.05, 1.7, 3.5, 4.8], "r²SCAN+rVV10": [0.57, 1.11, 1.0, 3.0, 4.4], "optB88-vdW": [0.52, 1.07, 1.5, 3.3, 4.6], "RPBE": [0.48, 1.04, 1.7, 3.6, 4.8], "bonds_at_the_saddle": "H–H 1.03 Å, H–O 1.33 Å", "log10_prefactor": 12.7}]}, "the_precursor_alone": {"about": "One dose and purge of the precursor on the clean face at 400 °C, in rev-vdW-DF2's simulation.", "gases_given_off_less_taken_up_per_nm2": {"MoO2Cl2(g)": -9.1, "SiCl4(g)": 4.1, "MoOCl3(g)": 0.54}, "left_on_each_nm2": {"O*": 17, "SiO*": 0.75}, "doubt": "For its gases to leave at 400 °C, the model's crowding has to weaken their binding: MoOCl3's by at least 1.8 eV. On a real face they may stay, or react in another way.", "one_of_its_routes": "1/2 MoSi2(s) + MoO2Cl2(g) → 1/2 Mo3Si(s) + 1/2 SiCl4(g) + 2 O*", "steps": [{"step": "MoO2Cl2(g) → MoO2Cl2*", "values": "as above"}, {"step": "MoO2Cl2* → MoO2Cl* + Cl*, with no saddle by assumption", "values": "as above"}, {"step": "MoO2Cl* → MoO2* + Cl*", "values": "as above"}, {"step": "MoO2* → MoO* + O*", "values": "as above"}, {"step": "MoO* → Mo(s) + O*, as at a kink, with no saddle by assumption", "values": "as above"}, {"step": "3/5 MoSi2(s) → 1/5 Mo3Si(s) + Si*", "times": "5/6", "reaction_energy_eV": {"rev-vdW-DF2": 0.26, "r²SCAN+rVV10": 0.3, "optB88-vdW": 0.15, "RPBE": 0.34}}, {"step": "5/3 Mo(s) + Si* → 1/3 Mo5Si3(s)", "times": "3/5", "values": "as above"}, {"step": "3/4 Mo5Si3(s) → 5/4 Mo3Si(s) + Si*", "times": "4/15", "reaction_energy_eV": {"rev-vdW-DF2": 0.4, "r²SCAN+rVV10": 0.45, "optB88-vdW": 0.32, "RPBE": 0.5}}, {"step": "Cl* + Si* → SiCl*", "times": "1/2", "values": "as above"}, {"step": "SiCl* + Cl* → SiCl2*", "times": "1/2", "values": "as above"}, {"step": "SiCl2* + Cl* → SiCl3*", "times": "1/2", "values": "as above"}, {"step": "SiCl3* + Cl* → SiCl4*", "times": "1/2", "values": "as above"}, {"step": "SiCl4* → SiCl4(g)", "times": "1/2", "values": "as above"}]}, "by_thermodynamics": {"about": "Each reactant's most favourable overall reaction by itself or with the film, whatever its rate, among the calculated solids and this network's gases, by rev-vdW-DF2's free energy at 300 °C.", "MoO2Cl2": {"reaction": "3/2 MoSi2(s) + MoO2Cl2(g) → 1/2 Mo5Si3(s) + SiO2(s) + 1/2 SiCl4(g)", "electronic energy, and free energy at 200, 300 and 400 °C with each gas at 1 bar, in eV": {"rev-vdW-DF2": [-4.23, -3.56, -3.43, -3.3], "r²SCAN+rVV10": [-4.87, -4.19, -4.06, -3.94], "optB88-vdW": [-4.54, -3.86, -3.73, -3.61], "RPBE": [-3.18, -2.5, -2.37, -2.25]}, "agreement": "The functionals agree on the sign at 300 °C, where they differ by up to 1.69 eV, or 50% of its mean size."}, "SiHCl3": {"reaction": "SiHCl3(g) → 1/4 Si(s) + 3/4 SiCl4(g) + 1/2 H2(g)", "electronic energy, and free energy at 200, 300 and 400 °C with each gas at 1 bar, in eV": {"rev-vdW-DF2": [-0.01, -0.08, -0.09, -0.1], "r²SCAN+rVV10": [0.0, -0.07, -0.08, -0.09], "optB88-vdW": [0.0, -0.06, -0.07, -0.09], "RPBE": [0.08, 0.01, 0.0, -0.01]}, "agreement": "The functionals disagree on the sign at 300 °C, where they differ by up to 0.09 eV."}, "H2": "none"}, "decomposition_in_the_gas": {"method": "Single points in Gaussian bases in our DFT code, on PBE0-D3(BJ) structures, for the single steps that a search with the learned potential OrbMol-v2 found likeliest. Saddles have transition-state theory's rates, and bonds that break without one a ceiling, from rejoining at every collision. The rates are for 10 Pa of the vapour in 100 Pa of N2, and are forward ones alone, so less is lost where the products rejoin. Surfaces, chains and routes of several steps aren't counted, and can be far faster. Against 5 measured rates of silanes' and aluminium alkyls' eliminations at high pressure, the rates were off by a mean factor of 18.1 in ωB97M-V, 19.8 in PBE0-D3(BJ) and 86.0 in r²SCAN-D4. As free-energy barriers, in ωB97M-V, 8 differences between them of over 0.2 eV (0.68 on average) were 29% off, and 100% had the right sign. So ωB97M-V missed our pass mark (tenfold, with differences under 50% off and 85% right in sign). No transition metal's rate was checked, nor the slowing at low pressure. These rates aren't in the simulation.", "MoO2Cl2": {"fastest_at_400_°C": "MoO2Cl2 → MoO2Cl + Cl", "log10 of a ceiling on the calculated channels' forward rate per second at 200, 300 and 400 °C": {"ωB97M-V": [-27.8, -20.4, -15.4], "PBE0-D3(BJ)": [-28.8, -21.3, -16.1], "r²SCAN-D4": [-30.6, -22.7, -17.2], "ωB97M(2)": [-29.0, -21.4, -16.2], "CCSD(T)": [-27.8, -20.5, -15.4]}}, "SiHCl3": {"fastest_at_400_°C": "SiHCl3 → SiCl2 + HCl", "log10 of the calculated channels' forward rate per second at 200, 300 and 400 °C": {"ωB97M-V": [-18.0, -12.5, -8.6], "PBE0-D3(BJ)": [-16.2, -11.0, -7.4], "r²SCAN-D4": [-15.6, -10.5, -7.0], "ωB97M(2)": [-18.8, -13.1, -9.2], "CCSD(T)": [-18.4, -12.8, -8.9]}}, "H2": {"fastest_at_400_°C": "H2 → 2 H", "log10 of a ceiling on the calculated channels' forward rate per second at 200, 300 and 400 °C": {"ωB97M-V": [-39.8, -31.6, -25.8], "PBE0-D3(BJ)": [-38.0, -30.1, -24.5], "r²SCAN-D4": [-39.4, -31.3, -25.6], "ωB97M(2)": [-39.8, -31.6, -25.8], "CCSD(T)": [-40.2, -31.9, -26.1]}}}}, "simulated_growth": {"about": "Simulated every 25 °C. Growth is the metal's atoms a nm² in the last cycle, and counts from 0.15. It's unlimited, as in chemical vapour deposition, if it's over 30 or if a dose of the precursor by itself still deposits over a quarter as much after 200 to 1,900 s of it, on the shared steps, which lack any traps or routes that this cycle's add. That deposit may then still be changing, by tenfold or more. What one reactant deposits otherwise is named at about that share, and etching is a net loss of the metal. Such rates assume an endless supply of gas. Self-limited growth needn't be saturated, since the cycle may clear the residues that stop a reactant by itself. A window is where growth is self-limited, the metal's share of the deposit is within 9 at.% of the film's, the precursor doesn't go on depositing with its residues, and no foreign solid is named. One is named only if it's favoured at the end of every dose (in unlimited growth, of the precursor's), among the elements and the incomplete set of compounds, nearly all binary, that were calculated. The face also has to hold over one atom a nm² of each of its foreign elements, even if only in whole ligands, so a solid may be favoured within a window too. Of several, the one that gains most for each of its atoms is named, though another may be more stable. Where the cycles swing, and no solid passes that test in all of them, one that passes it in over half of them is named. All four functionals put every checked deposition from a halide, a carbonyl or RuO4 too far uphill, by about half of its enthalpy's mean size, so a lack of growth, or etching, may be false even where they agree.", "doubt": "MoO2Cl or SiO leaves as fast as its vapour pressure in the model allows at 450 and 550 to 650 °C in rev-vdW-DF2; 500 to 525 °C in r²SCAN+rVV10; 475 and 575 to 650 °C in optB88-vdW; 425 to 525 °C in RPBE. That rate is an upper bound, and the pressure can be several powers of ten off, so any etching, onset or end of growth there is unsure. At 325 to 425 °C in rev-vdW-DF2; 400 °C in optB88-vdW the cycles don't settle, but swing, and their mean is given. Such swings need the model's uniform layer, and may not be real. In rev-vdW-DF2 at 325 to 400 °C a dose converts or removes nearly all of the main solid in the one layer within reach, so with a deeper reach it might go on. Whether rev-vdW-DF2 has a window rests on which adsorbates are assumed to crowd each other.", "rev-vdW-DF2": {"outcomes": {"50 to 200 °C": "no growth of MoSi2, with solid SiO2 favoured", "225 to 300 °C": "self-limited growth, with solid SiO2 favoured", "325 to 400 °C": "self-limited growth, with solid SiO2 favoured; a dose converts or removes nearly all of the main solid within reach, so the amounts may depend on that assumed depth", "425 °C": "self-limited growth; a dose converts or removes nearly all of the main solid within reach, so the amounts may depend on that assumed depth", "450 to 475 °C": "self-limited growth", "500 to 650 °C": "self-limited growth; a dose converts or removes nearly all of the main solid within reach, so the amounts may depend on that assumed depth"}, "°C": [100, 150, 200, 250, 300, 350, 400], "Mo in a cycle": [0, 0, 0.072, 0.95, 4.3, 5.2, 7.1], "Si in a cycle": [0, 0, 0.14, 1.9, 8.7, 8.2, 10], "Mo from the precursor alone": [0, 0, 0.017, 0.01, 0, 0, 0], "where_the_layer_swings_from_cycle_to_cycle_so_that_the_last_ones'_mean_is_given": "325 to 425 °C", "at_200_°C_where_the_cycles_give_no_growth": {"left_on_each_nm2": {"Si*": 12, "O*": 2.8, "MoOCl3*": 1.7, "SiO*": 0.43}}}, "r²SCAN+rVV10": {"outcomes": {"50 to 250 °C": "no growth of MoSi2, with solid SiO2 favoured", "275 to 500 °C": "self-limited growth, with solid SiO2 favoured", "525 to 650 °C": "self-limited growth"}, "°C": [100, 150, 200, 250, 300, 350, 400], "Mo in a cycle": [0, 0, 0, 0.067, 0.35, 0.75, 3.8], "Si in a cycle": [0, 0, 0, 0.13, 0.69, 1.5, 7.5], "Mo from the precursor alone": [0, 0, 0.01, 0.026, 0, 0, 0], "where_the_layer_swings_from_cycle_to_cycle_so_that_the_last_ones'_mean_is_given": "150 to 175 °C", "at_250_°C_where_the_cycles_give_no_growth": {"left_on_each_nm2": {"O*": 14, "Si*": 12, "SiO*": 0.22, "MoOCl*": 0.18}, "most_limiting_step": "MoO2* → MoO* + O*, in the dose and purge of MoO2Cl2. Its barrier on the bare face is 1.49 eV. Made ten times faster both ways, it raises the growth a few cycles later from 0.067 to 0.2, the most of 13 tried that pile up no residue. Over the last 20 of 200 more cycles the mean growth is 0.2 with that haste, and 0.067 without."}}, "optB88-vdW": {"outcomes": {"50 to 250 °C": "no growth of MoSi2, with solid SiO2 favoured", "275 to 375 °C": "self-limited growth, off the film's composition, with solid SiO2 favoured", "400 °C": "self-limited growth, off the film's composition; a dose converts or removes nearly all of the main solid within reach, so the amounts may depend on that assumed depth", "425 °C": "self-limited growth", "450 to 650 °C": "self-limited growth; a dose converts or removes nearly all of the main solid within reach, so the amounts may depend on that assumed depth"}, "°C": [100, 150, 200, 250, 300, 350, 400], "Mo in a cycle": [0, 0, 0.11, 0.081, 0.17, 0.54, 6.0], "Si in a cycle": [0, 0, 0.21, 0.16, 0.11, 0.32, 7.5], "Mo from the precursor alone": [0, 0, 0.026, 0, 0, 0, 0], "still_changing_in_the_last_cycle": "225 to 250 and 375 °C", "earlier_cycles_that_did_grow_where_the_last_doesn't,_if_ten_or_more": {"225 °C": 59, "250 °C": 70}, "where_the_layer_swings_from_cycle_to_cycle_so_that_the_last_ones'_mean_is_given": "400 °C", "at_250_°C_where_the_cycles_give_no_growth": {"left_on_each_nm2": {"O*": 16, "SiO*": 5.5, "Si*": 0.25}, "most_limiting_step": "2 OH* → H2O* + O*, in the dose and purge of H2. Its barrier on the bare face is 0.26 eV. Made ten times faster both ways, it raises the growth a few cycles later from 0.081 to 0.4, the most of 21 tried that pile up no residue. Over the last 20 of 200 more cycles the mean growth is 0.75 with that haste, and 0.081 without."}}, "RPBE": {"outcomes": {"50 to 225 °C": "no growth of MoSi2, with solid SiO2 favoured", "250 to 325 °C": "self-limited growth, with solid SiO2 favoured", "425 to 500 °C": "self-limited growth; a dose converts or removes nearly all of the main solid within reach, so the amounts may depend on that assumed depth", "525 °C": "no growth of MoSi2; a dose converts or removes nearly all of the main solid within reach, so the amounts may depend on that assumed depth", "550 to 650 °C": "etching; a dose converts or removes nearly all of the main solid within reach, so the amounts may depend on that assumed depth"}, "°C": [100, 150, 200, 250, 300, 350, 400], "Mo in a cycle": [0, 0, 0.021, 0.36, 1.8, 2.6, 3.9], "Si in a cycle": [0, 0, 0.042, 0.72, 3.6, 5.2, 7.9], "Mo from the precursor alone": [0, 0, 0.027, 0, 0, 0, -0.033], "at_225_°C_where_the_cycles_give_no_growth": {"left_on_each_nm2": {"Si*": 7.0, "O*": 5.7, "SiO*": 0.25}, "most_limiting_step": "MoO2* → MoO* + O*, in the dose and purge of MoO2Cl2. Its barrier on the bare face is 1.43 eV. Made ten times faster both ways, it raises the growth a few cycles later from 0.083 to 0.44, the most of 29 tried that pile up no residue. Over the last 20 of 200 more cycles the mean growth is 0.44 with that haste, and 0.083 without."}}, "rev-vdW-DF2, if every adsorbate crowds every other": {"50 to 225 °C": "no growth of MoSi2, with solid SiO2 favoured", "250 to 350 °C": "self-limited growth, with solid SiO2 favoured", "400 to 425 °C": "self-limited growth, off the film's composition, with solid SiO2 favoured", "450 °C": "self-limited growth, off the film's composition", "475 °C": "self-limited growth, off the film's composition, with solid SiO2 favoured", "500 °C": "self-limited growth, with solid SiO2 favoured; a dose converts or removes nearly all of the main solid within reach, so the amounts may depend on that assumed depth", "525 °C": "self-limited growth; a dose converts or removes nearly all of the main solid within reach, so the amounts may depend on that assumed depth", "550 to 625 °C": "self-limited growth", "650 °C": "self-limited growth; a dose converts or removes nearly all of the main solid within reach, so the amounts may depend on that assumed depth"}, "rev-vdW-DF2, if a metal atom can join or leave the film with one halogen, as at a kink": {"50 to 175 °C": "no growth of MoSi2, with solid SiO2 favoured", "200 to 300 °C": "self-limited growth, with solid SiO2 favoured", "325 to 400 °C": "self-limited growth, with solid SiO2 favoured; a dose converts or removes nearly all of the main solid within reach, so the amounts may depend on that assumed depth", "425 °C": "self-limited growth; a dose converts or removes nearly all of the main solid within reach, so the amounts may depend on that assumed depth", "450 to 475 °C": "self-limited growth", "500 to 650 °C": "self-limited growth; a dose converts or removes nearly all of the main solid within reach, so the amounts may depend on that assumed depth"}}, "one_simulated_cycle": {"about": "The mean of the last 33 of the 100 cycles, which swing, of rev-vdW-DF2's simulation at 325 °C, on each nm². Only the largest amounts are given.", "doses": [{"dose": "MoO2Cl2", "gases_given_off_less_taken_up": {"MoO2Cl2(g)": -4.2, "SiCl4(g)": 1.9, "MoOCl3(g)": 0.16, "SiCl2(g)": 0.043}, "left_after_its_purge": {"O*": 16, "SiO*": 1.7, "Si*": 0.21}, "change_in_solids": {"MoSi2(s)": -1.2, "Mo5Si3(s)": 1.0}}, {"dose": "SiHCl3", "gases_given_off_less_taken_up": {"SiHCl3(g)": -5200, "SiCl4(g)": 2600, "H2(g)": 2600, "SiCl2(g)": 2600, "SiCl3OH(g)": 2.9, "HCl(g)": 2.9, "SiH2Cl2(g)": 0.74}, "left_after_its_purge": {"O*": 14, "Si*": 4.3, "SiO*": 1.5, "SiCl*": 0.091}, "change_in_solids": {"MoSi2(s)": 3.5, "Mo5Si3(s)": -0.7}}, {"dose": "H2", "gases_given_off_less_taken_up": {"H2(g)": -5.3, "H2O(g)": 5.3, "HCl(g)": 0.093, "SiCl3OH(g)": 0.011}, "left_after_its_purge": {"O*": 9.8, "Si*": 4.5, "SiO*": 0.14}, "change_in_solids": {"MoSi2(s)": 0.85, "Mo5Si3(s)": -0.17}}]}, "simulated_window_up_to_400_°C": {"rev-vdW-DF2": "none", "r²SCAN+rVV10": "none", "optB88-vdW": "none", "RPBE": "350 to 400 °C", "agreement": "The functionals disagree on whether there is one.", "rev-vdW-DF2, if every adsorbate crowds every other": "375 °C", "rev-vdW-DF2, if a metal atom can join or leave the film with one halogen, as at a kink": "none", "self-limited growth, without the window's other conditions": {"rev-vdW-DF2": "225 to 400 °C", "r²SCAN+rVV10": "275 to 400 °C", "optB88-vdW": "275 to 400 °C", "RPBE": "250 to 400 °C"}}}